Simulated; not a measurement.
{"formula": "Li2AlF5", "space_group": "Cmcm", "property": "effective masses", "method": {"name": "r²SCAN without spin–orbit coupling or phonons, as the bare bands' conductivity masses, averaged over each edge's carriers at 300 K", "program": "The DFT code and BoltzTraP2 26.3.1", "known_error": "We have no test on bands as narrow as its holes', whose masses depend strongly on the functional, and whose real carriers often hop as small polarons, while in our tests the electrons' masses of 12 semiconductors were 8% off HSE06's."}, "notes": ["A carrier's mass is the harmonic mean over directions.", "The distance to the next band is the least at one k-point, among the states within 0.1 eV of the edge.", "The remaining notes are on the crystal's structure and ground state.", "The gap of a halide in r²SCAN is typically 25 to 35% too narrow, by our tests."], "structure": {"cell": {"a": 3.602, "b": 9.882, "c": 9.649}, "sites": [["Li", "8f", 0, 0.1214, 0.0661], ["Al", "4c", 0, 0.8132, 0.25], ["F", "4c", 0, 0.2984, 0.25], ["F", "8f", 0, 0.0606, 0.6195], ["F", "8f", 0, 0.3133, 0.6129]], "relaxed_in": "r²SCAN", "starting_structure": "a calculated one from the Alexandria database"}, "values": {"electron_mass_mₑ": 0.68, "electron_masses_by_direction_mₑ": {"along a": 0.65, "along c": 0.7, "along b": 0.7}, "electron_density_of_states_mass_mₑ": 0.68, "effective_density_of_conduction_states_at_300_K_per_cm3": 1.4e+19, "conduction_bottom_at": "Γ", "distance_to_the_next_conduction_band_eV": 1.11, "hole_mass_mₑ": 6.4, "hole_masses_by_direction_mₑ": {"along b": 3.2, "along c": 8.4, "along a": 26}, "hole_density_of_states_mass_mₑ": 8.0, "effective_density_of_valence_states_at_300_K_per_cm3": 5.7e+20, "valence_top_at": "Γ", "distance_to_the_next_valence_band_eV": 0.0}, "ground_state": {"method": "r²SCAN", "program": "dft", "energy_above_hull_meV_per_atom": 19, "magnetic_order": "none"}, "run_times": {"this_property": ["r²SCAN single point with band energies (16 atoms, 80 k-points, bands at 68 k-points): 16 s on 4 vCPUs (AMD EPYC).", "r²SCAN single point with band energies, 4 runs (16 atoms, 80 k-points): from 7 s (bands at 93 k-points) to 12 s (bands at 320 k-points) on 16 vCPUs (AMD EPYC), summing to 36 s.", "BoltzTraP2, band interpolation and Boltzmann transport (16 atoms, 7 bands, 365 irreducible k-points): 6 s on 4 vCPUs (Intel Xeon).", "Together these used 11 vCPU-minutes."]}}